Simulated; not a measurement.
{"formula": "Ru2CrSi", "space_group": "Fm-3m", "property": "effective masses", "method": {"name": "r²SCAN without spin–orbit coupling or phonons, as the bare bands' conductivity masses, averaged over each edge's carriers at 300 K", "program": "The DFT code and BoltzTraP2 26.3.1", "known_error": "We have no test on magnets, whose masses depend strongly on the functional."}, "notes": ["The distance to the next band is the least at one k-point, among the states within 0.1 eV of the edge.", "The masses are averaged over magnetic domains.", "The moments are held in their order, which a real crystal may have lost at 300 K. Another order, even of nearly the same energy, can halve or double a heavy mass.", "The magnetic cell is 4 times as large as the crystal's primitive cell. That folds the bands, so the next band can be the same one, brought from another wavevector.", "The remaining notes are on the crystal's structure and ground state.", "In an intermetallic compound, boride, carbide or silicide of a transition metal, the gap in r²SCAN can be too wide as well as too narrow.", "r²SCAN can choose the wrong magnetic order, or give one to a crystal that really has none."], "caution": "Some of these results are doubtful; see the notes after them.", "values": {"electron_mass_mₑ": 1.3, "electron_density_of_states_mass_mₑ": 2.6, "effective_density_of_conduction_states_at_300_K_per_cm3": 1.1e+20, "distance_to_the_next_conduction_band_of_its_spin_eV": 0.0, "hole_mass_mₑ": 0.36, "hole_density_of_states_mass_mₑ": 0.36, "effective_density_of_valence_states_at_300_K_per_cm3": 5.5e+18, "distance_to_the_next_valence_band_of_its_spin_eV": 0.07}, "structure": {"cell": {"a": 5.879}, "sites": [["Ru", "8c", 0.25, 0.25, 0.25], ["Cr", "4a", 0, 0, 0], ["Si", "4b", 0.5, 0.5, 0.5]], "relaxed_in": "r²SCAN", "starting_structure": "a calculated one from the Materials Project"}, "ground_state": {"method": "r²SCAN", "program": "dft", "energy_above_hull_meV_per_atom": 0, "magnetic_order": "antiferromagnetic"}, "notes_on_the_results": {"notes": ["Two bands of one spin meet at the conduction bottom.", "The gap of these bands, 0.32 eV, is well under HSE06's, 0.57, but HSE06 can overstate the gaps of such compounds, so either may be the nearer.", "The real crystal may be a metal, without these band edges."]}, "run_times": {"this_property": ["r²SCAN single point with band energies, 6 runs (16 atoms, 256 k-points, spin-polarised): from 12 s (bands at 30 k-points) to 47 s (bands at 320 k-points) on 16 vCPUs (AMD EPYC), summing to 3.2 min.", "BoltzTraP2, band interpolation and Boltzmann transport (16 atoms, 18 bands, 554 irreducible k-points): 25 s on 4 vCPUs (AMD EPYC).", "Together these used 52 vCPU-minutes."]}}